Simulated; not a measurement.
{"formula": "Sc8C3O4N", "space_group": "R-3m", "property": "relaxed structure and formation energy", "method": {"name": "r²SCAN", "program": "dft", "known_error": "On compounds other than oxides and halides in our tests, it missed measured formation enthalpies by 0.06 eV per atom and volumes by 1.6% on average. Its competing phases and elements may have used any of our builds. Put on one zero, their energies agreed within 0.13 meV per atom in nine of ten, but about one magnetic run in fifty ended in another state."}, "notes": ["A learned potential took the relaxation's first steps, and DFT finished it. No distortion of lower symmetry was looked for, except any that an order of spins or orbitals brings, so the crystal may be unstable against one.", "The hull is built from a list of measured and predicted phases of these elements, in the same method. Most of those were relaxed by a learned potential and then loosely by DFT, which in a few left the potential's cell as it was.", "In our tests the cohesive energies of 22 transition metals missed by 0.4 eV per atom on average, and a compound carries its elements' errors in proportion.", "The states at the Fermi level are averaged over about 0.1 eV.", "A label such as Sc1 counts that element's sites, in the structure's order.", "The formation energy is relative to hcp Sc (ferromagnetic in r²SCAN, unlike the real metal; the moments lower that metal by about 40 meV per Sc atom), graphite, O₂ molecules and N₂ molecules.", "Our list of phases has no other structure of this formula, so none was compared."], "values": {"formation_energy_eV_per_atom": -2.315, "energy_above_hull_meV_per_atom": 2, "cohesive_energy_eV_per_atom": 6.77, "band_gap_eV": 0.0, "states_at_fermi_level_per_eV_per_atom": 0.13, "unenhanced_sommerfeld_coefficient_mJ_per_K2_per_mol_of_atoms": 0.3, "density_g_per_cm3": 4.19, "volume_Å3_per_atom": 11.73, "magnetic_order": "none", "dimensions_of_bonding": 3, "is_polar": false, "nearest_neighbours_Å": {"Sc–C": 2.23, "Sc–N": 2.24, "Sc–O": 2.3}, "neighbours": {"Sc1": "3 C at 2.25 Å and 3 O at 2.30 Å [ScC₃O₃ octahedron]", "Sc2": "2 C at 2.23 Å, 1 N at 2.24 Å and 3 O (1 at 2.30 and 2 at 2.31 Å) [ScC₂NO₃ octahedron]", "C": "6 Sc (4 at 2.23 and 2 at 2.25 Å)", "O1": "6 Sc at 2.30 Å", "O2": "6 Sc (2 at 2.30 and 4 at 2.31 Å)", "N": "6 Sc at 2.24 Å"}, "shortest_distances_of_other_pairs_Å": {"Sc–Sc": 3.12}, "lowest_mixture_of_other_formulas": [{"formula": "Sc6C2O3N", "space_group": "C2/m", "share_of_atoms": 0.75, "formation_energy_eV_per_atom": -2.374, "structure_is_from": "Alexandria"}, {"formula": "Sc2CO", "space_group": "I4_1/amd", "share_of_atoms": 0.25, "formation_energy_eV_per_atom": -2.146, "structure_is_from": "our own calculations"}], "energy_above_that_mixture_meV_per_atom": 2}, "structure": {"cell": {"a": 6.427, "c": 15.742}, "sites": [["Sc", "6c", 0, 0, 0.2475], ["Sc", "18h", 0.166, 0.834, 0.0872], ["C", "9d", 0.5, 0, 0.5], ["O", "3a", 0, 0, 0], ["O", "9e", 0.5, 0, 0], ["N", "3b", 0, 0, 0.5]], "relaxed_in": "r²SCAN", "before_relaxation": {"source": "a calculated one from the Alexandria database", "space_group": "R-3m", "cell": {"a": 6.456, "c": 15.839}, "sites": [["Sc", "6c", 0, 0, 0.2473], ["Sc", "18h", 0.166, 0.834, 0.0873], ["C", "9d", 0.5, 0, 0.5], ["O", "3a", 0, 0, 0], ["O", "9e", 0.5, 0, 0], ["N", "3b", 0, 0, 0.5]]}}, "notes_on_the_results": {"notes": ["Through its 3 C and 3 O, Sc1 shares edges with 12 Sc, and corners with 6 Sc (Sc–C/O–Sc 180°). Through its 2 C, 3 O and 1 N, Sc2 shares edges with 12 Sc, and corners with 6 Sc (Sc–C/N/O–Sc 180°).", "The relaxed crystal is itself among the listed phases, one from Alexandria.", "No lower state came from starting with parallel spins."]}, "run_times": {"relaxation_and_ground_state": ["The learned potential PET-MAD, first guess at the structure, which DFT may not use (16 atoms): 13 s on 4 vCPUs (AMD EPYC).", "r²SCAN single point, 4 runs (16 atoms): from 11 s (6×6×6 k-mesh, light settings) to 18 s (6×6×6 k-mesh, spin-polarised, light settings) on 4 vCPUs (AMD EPYC), summing to 58 s.", "r²SCAN single point (16 atoms, 11×11×11 k-mesh): 13 s on 16 vCPUs (AMD EPYC).", "r²SCAN relaxation (16 atoms, 6×6×6 k-mesh, 6 steps): 10 s on 16 vCPUs (AMD EPYC).", "r²SCAN single point with band energies (16 atoms, 6×6×6 k-mesh, bands at 116 k-points): 9 s on 16 vCPUs (AMD EPYC).", "Together these used 13 vCPU-minutes."]}}